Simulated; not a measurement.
{"formula": "SrZnOTe", "space_group": "P2_12_12_1", "property": "band gap", "method": {"name": "HSE06, without phonons or spin–orbit coupling, but for the values that name the coupling", "program": "dft", "known_error": "In our tests on 150 semiconductors to which it gave 1 to 4 eV, HSE06 missed the measured gap by 0.3 eV on average, and was up to about 1 eV too narrow in ionic ones."}, "notes": ["The change that spin–orbit coupling makes to the gap is from HSE06 made self-consistent with it.", "In our tests on 16 gaps under 4 eV, HSE06 with the coupling was 0.2 eV narrower than measured on average, and it can be 1 eV narrower in an ionic crystal."], "caution": "The crystal's structure or ground state is in some doubt; see the notes after the results.", "values": {"band_gap_eV": 2.99, "gap_type": "direct", "valence_top_at": "Γ", "conduction_bottom_at": "Γ", "least_direct_gap_eV": 2.99, "band_gap_with_spin_orbit_eV": 2.82, "least_direct_gap_with_spin_orbit_eV": 2.82}, "structure": {"cell": {"a": 6.244, "b": 7.446, "c": 7.952}, "sites": [["Sr", "4a", 0.0867, -0.0051, 0.3039], ["Zn", "4a", 0.0966, 0.314, 0.5937], ["O", "4a", 0.1051, 0.7645, 0.089], ["Te", "4a", 0.0914, 0.6729, 0.6324]], "relaxed_in": "r²SCAN", "starting_structure": "a calculated one from the Open Quantum Materials Database"}, "ground_state": {"method": "r²SCAN", "program": "dft", "energy_above_hull_meV_per_atom": 65, "band_gap_eV": 2.52, "band_gap_with_spin_orbit_eV": 2.38, "magnetic_order": "none"}, "notes_on_the_results": {"notes": ["The remaining notes are on the crystal's structure and ground state.", "Another structure of this formula, one from OQMD in space group P6_3mc, lies 53 meV per atom below the crystal."]}, "run_times": {"this_property": ["HSE06 single point with band energies (16 atoms, 36 k-points, bands at 7 k-points): 48 s on 16 vCPUs (Intel Xeon).", "HSE06 single point (16 atoms, 3×3×3 k-mesh): 20 s on 16 vCPUs (Intel Xeon).", "HSE06+SOC single point (16 atoms, 3×3×3 k-mesh): 5.1 min on 16 vCPUs (Intel Xeon).", "Together these used 99 vCPU-minutes."]}}